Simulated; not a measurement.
{"formula": "TeSe2", "space_group": "R-3m", "property": "point defect", "of": {"defect": "Fe on Te's site"}, "method": {"name": "DD-RSH-CAM supercell at one k-point, with the atoms held where r²SCAN+rVV10 left them after a search in PBEsol, and corrected for its size", "program": "VASP 6.6.1, with our DFT code for the band gap and the permittivities, and pydefect 0.10.1 for the correction", "known_error": "Only four levels of V to Ni in semiconductors were checked, which were 0.5 eV from measured ones on average and up to 1.2."}, "notes": ["Those differ slightly, which adds to the error of any difference between the runs, and can by itself fail a check.", "Where Fe has a partly filled d or f shell, its levels are less sure, since its structures and spins come from semilocal functionals, and a hybrid too can misplace such a shell.", "Only the nearest neighbours are listed, so longer bonds may be left out.", "The remaining notes are on the crystal's structure and ground state.", "The ground state's two gaps alone don't show whether spin–orbit coupling has inverted the bands.", "With spin–orbit coupling a gap in r²SCAN+rVV10 is usually too narrow, unless the bands are inverted, so it needn't be nearer the real one than the gap without."], "caution": "Some of these results are doubtful; see the notes after them.", "values": {"host_band_gap_eV": 0.34, "stable_charges": [0, -1], "further_charges_may_be_stable": true, "transition_levels": [{"charges": "0/-1", "above_valence_band_eV": null, "below_conduction_band_eV": null}]}, "structure": {"cell": {"a": 3.937, "c": 18.792}, "sites": [["Te", "3a", 0, 0, 0], ["Se", "6c", 0, 0, 0.2448]], "relaxed_in": "r²SCAN+rVV10", "starting_structure": "a calculated one from the Alexandria database"}, "ground_state": {"method": "r²SCAN+rVV10", "program": "our DFT code", "energy_above_hull_meV_per_atom": 19, "magnetic_order": "none"}, "notes_on_the_results": {"notes": ["Charges from +2 to −4 were calculated, in a supercell of 48 atoms whose images lie 11.0 Å apart. There, at one mean-value k-point, away from Γ, VASP relaxed 34 defect structures with PBEsol, and then, with r²SCAN+rVV10, the best at each charge that the defect held. A relaxation stops, often at its first step in the second functional, once it is predicted to gain under 4 meV more in the first or 8 meV in the second, and that gain is counted. One that runs out of steps may have up to 50 meV left. The size correction (after Kumagai and Oba) uses a static permittivity of 10 to 165 by axis, from our DFT code's perturbation theory with r²SCAN. That functional gives this crystal a direct gap of only 0.25 eV, so the permittivity is a rough one, from a coarse k-mesh that avoids the points of high symmetry.", "VASP then ran DD-RSH-CAM on three of the defect's structures and on the perfect cell, with the atoms held. Those are the states that were stable in r²SCAN or might become so, with any other spin that lay lowest in PBEsol but that neither of the two could hold, and the hybrid hasn't tested any other charge. The valence-band top is the perfect cell's highest level, moved by r²SCAN's step from its k-point to the true top, and the gap of 0.3 eV is DD-RSH-CAM's by our DFT code. These values leave out spin–orbit coupling, which narrows the ground state's gap by 0.12 eV. DD-RSH-CAM's share of exact exchange falls from 100% at short range to 5% at long range, which is the inverse of the crystal's electronic permittivity, and is half way between at 0.4 Å.", "As the Fermi level rises through the gap, the defect's charge goes from 0 to −1. (0/−1) isn't settled: at a charge of 0, a further hole may well be held like the one before it, but this method can't show by how much. It isn't known whether the defect can turn positive.", "Counting from the valence-band top, the study from r²SCAN+rVV10's energies, in HSE06's gap of 0.4 eV, has (+1/−1) at 0.12 eV. That puts (+1/−1) 0.28 eV below HSE06's conduction-band bottom.", "At a charge of −1, with five unpaired electrons and 89% of the atoms' spin on one Fe, it has 6 Se at 2.58 to 2.62 Å, where Te had 6 Se at 2.82 Å.", "In DD-RSH-CAM some of the charge is in a band at a charge of +1, so that state is left out.", "These further numbers aren't settled. By DD-RSH-CAM's own states, at +1, 0 and −1, (0/−1) lies 1.42 eV inside the valence band.", "The remaining notes are on the crystal's structure and ground state.", "The crystal lies 19 meV per atom above another structure of this formula, one from the Materials Project in space group C2, whose strongest bonds, judged by their lengths, form chains.", "In r²SCAN+rVV10, a gap as narrow as this crystal's is often half the real one, or less."]}, "run_times": {"this_property": ["Our DFT code, r²SCAN DFPT permittivity and Born charges with their ground state (3 atoms, 500 k-points, further k-points of its own for the field's response): 67 s on 4 vCPUs (AMD EPYC).", "Our DFT code, RPA@r²SCAN dielectric matrix at one q-point with its ground state (3 atoms, 4 k-points, 755 empty bands, 150 eV screening cutoff): 6 s on 4 vCPUs (AMD EPYC).", "Our DFT code, DD-RSH-CAM single point (3 atoms, 196 k-points): 21 s on 16 vCPUs (AMD EPYC).", "Our DFT code, DD-RSH-CAM's screened stand-in single point with band energies, 3 runs (3 atoms, 196 k-points, bands at 3 k-points): 31 to 41 s each on 16 vCPUs (AMD EPYC), summing to 1.7 min.", "Our DFT code, r²SCAN single point, 2 runs (3 atoms): 6 s (108 k-points) and 6 s (500 k-points) on 4 vCPUs (AMD EPYC).", "Our DFT code, r²SCAN single point with band energies, 5 runs (3 atoms, 256 k-points): from 5 s (bands at 15 k-points) to 9 s (bands at 156 k-points) on 4 vCPUs (AMD EPYC), summing to 31 s.", "Our DFT code, HSE06 single point with band energies, 2 runs (3 atoms, 196 k-points, bands at 3 k-points): 26 to 27 s each on 16 vCPUs (AMD EPYC).", "Our DFT code, r²SCAN DFPT permittivity and Born charges with their ground state (3 atoms, 108 k-points): 91 s on 4 vCPUs (AMD EPYC).", "Our DFT code, r²SCAN DFPT Γ-point phonons with their ground state (3 atoms, 108 k-points): 2.6 min on 4 vCPUs (AMD EPYC).", "pydefect, finite-size charge corrections, 36 runs: 2 to 4 s each on 4 vCPUs, summing to 2.0 min.", "Its runs, timed or not, include those on the perfect crystal, and the semilocal search for the defect's structures."]}}